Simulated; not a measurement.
{"material": "amorphous Fe₆₅Hf₁₉B₁₆", "nominal_atomic_percent": {"B": 16.0, "Fe": 65.0, "Hf": 19.0}, "how_its_cells_were_made": "The learned potential PET-OMat-S 1.0 cooled 4 melts of about 100 atoms (starting temperature 3700 to 4200 K) at 100 to 120 K/ps, with its pressure corrected to DFT's, to 45% of their starting temperature, and then to 300 K in a few ps. VASP, in r²SCAN at one k-point, with collinear spin from a ferromagnetic start, then relaxed each glass's atoms and volume at 0 K. So fast a quench leaves more disorder than a real glass has, and the composition may really crystallise or unmix.", "cell": "Number 2 of 4. One cell's values scatter about the glass's.", "atoms_in_the_cell": {"B": 16, "Fe": 65, "Hf": 19}, "structure": {"method": "A learned potential's quench, relaxed in r²SCAN by VASP.", "cubic_cell_side_angstrom": 10.799, "positions_angstrom": {"B": [[8.9, 4.38, 0.32], [1.26, 8.72, 5.1], [6.48, 10.53, 4.21], [2.16, 5.87, 1.27], [8.52, 8.0, 4.16], [6.45, 2.72, 5.13], [0.16, 8.3, 1.03], [6.6, 3.07, 3.33], [8.91, 1.32, 8.8], [5.36, 8.49, 1.71], [3.8, 7.95, 9.8], [6.92, 6.42, 9.53], [5.77, 1.81, 10.26], [9.37, 8.71, 8.23], [10.29, 0.15, 6.16], [10.63, 9.38, 2.46]], "Fe": [[10.09, 6.76, 8.2], [5.66, 4.83, 6.31], [9.3, 7.64, 2.17], [0.18, 0.42, 8.26], [3.28, 0.42, 7.43], [9.13, 5.07, 6.56], [3.46, 9.18, 2.35], [0.56, 4.81, 7.73], [10.44, 3.21, 0.66], [8.67, 7.61, 10.0], [7.03, 7.03, 2.76], [10.18, 9.36, 4.58], [4.99, 6.13, 4.03], [4.45, 2.74, 6.27], [3.91, 6.86, 2.01], [1.61, 10.25, 3.55], [2.06, 1.14, 9.53], [7.17, 6.84, 5.26], [0.31, 8.99, 7.13], [3.49, 5.95, 10.49], [5.2, 1.48, 3.92], [1.63, 2.04, 1.46], [1.49, 10.8, 5.85], [7.23, 8.82, 0.79], [7.2, 6.14, 7.53], [9.05, 5.24, 2.28], [5.56, 8.61, 3.82], [7.85, 2.86, 10.09], [3.63, 0.79, 2.19], [2.15, 7.84, 0.3], [2.67, 8.89, 6.55], [3.76, 1.97, 0.15], [5.5, 7.26, 0.08], [6.15, 4.83, 2.06], [3.1, 7.84, 4.46], [9.51, 6.2, 4.39], [0.64, 6.81, 5.86], [8.17, 9.74, 3.01], [0.1, 8.69, 9.71], [7.63, 5.94, 0.56], [8.54, 5.03, 9.19], [3.93, 10.3, 4.63], [8.62, 10.59, 7.28], [4.36, 9.17, 8.23], [4.98, 6.58, 8.61], [8.09, 3.17, 1.78], [3.79, 4.55, 7.97], [9.53, 9.72, 0.81], [0.13, 1.65, 4.86], [5.74, 10.44, 2.3], [4.85, 3.78, 4.13], [7.1, 4.83, 4.29], [9.92, 2.19, 6.85], [0.39, 4.31, 5.4], [10.22, 3.07, 9.05], [10.36, 1.04, 10.5], [7.44, 1.27, 3.18], [8.83, 10.15, 9.55], [9.09, 7.83, 6.32], [6.8, 0.64, 8.89], [5.65, 2.33, 1.52], [2.22, 9.52, 9.05], [8.44, 0.61, 5.12], [7.37, 9.2, 5.43], [4.49, 2.13, 8.6]], "Hf": [[5.85, 0.38, 6.49], [2.1, 6.92, 8.32], [4.95, 7.64, 6.24], [6.91, 8.7, 8.41], [8.93, 3.21, 4.46], [1.09, 7.31, 3.0], [2.58, 2.1, 4.24], [2.04, 3.84, 10.04], [0.67, 4.2, 2.73], [1.51, 10.31, 0.85], [10.07, 1.01, 2.52], [3.6, 4.04, 1.93], [10.76, 6.03, 0.06], [5.59, 4.33, 10.08], [1.8, 2.57, 7.2], [2.89, 5.15, 5.43], [4.65, 10.25, 10.6], [7.57, 0.67, 0.65], [7.45, 2.92, 7.42]]}}, "density": {"method": "The volume that VASP's r²SCAN gave after the learned potential's quench.", "known_error": "Against 31 measured amorphous metals it was 3% high on average, and its root-mean-square error in a change was 9%.", "g_per_cm3": 9.48}}